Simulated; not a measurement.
{"formula": "GdScO3", "space_group": "R-3c", "property": "band gap and magnetic moments under pressure", "method": {"name": "r²SCAN, from cells of slightly less and more volume with the shape and atoms relaxed, at 0 K", "program": "dft", "known_error": "In our tests of r²SCAN on nine mostly stiff crystals without moments, the gap's dE/d ln V was on average 1.0 eV from the measured one and its dE/dP 7 meV per GPa, though a soft crystal's error per GPa can be many times that, and those tests say nothing of a magnet's slopes."}, "notes": ["The remaining notes are on the crystal's structure and ground state.", "The gap in r²SCAN is typically 20 to 30% too narrow, by our tests.", "r²SCAN can choose the wrong magnetic order, or give one to a crystal that really has none."], "caution": "Some of these results are doubtful; see the notes after them.", "structure": {"cell": {"a": 5.67, "c": 13.604}, "sites": [["Gd", "6a", 0, 0, 0.25], ["Sc", "6b", 0, 0, 0], ["O", "18e", 0.3932, 0, 0.25]], "relaxed_in": "r²SCAN", "starting_structure": "a calculated one from the Open Quantum Materials Database"}, "values": {"gap_slope_with_pressure_meV_per_GPa": 13.6, "gap_slope_with_log_volume_eV": -2.22, "least_direct_gap_slope_with_log_volume_eV": -2.4, "log_moment_slope_with_log_volume": 0.01, "hydrostatic_bulk_modulus_GPa": 163}, "ground_state": {"method": "r²SCAN", "program": "dft", "energy_above_hull_meV_per_atom": 76, "band_gap_eV": 4.27, "magnetic_order": "antiferromagnetic"}, "notes_on_the_results": {"notes": ["With 2% less and more volume (steps of 0.02 in ln V), and the shape and atoms relaxed, in the same magnetic order, the pressure changes by +3.40 and −3.11 GPa, which is a bulk modulus of 163 GPa. Each 1% of volume changes a by 0.24% and c by 0.52%.", "The r²SCAN gap changes by +45 meV when squeezed and by −44 meV when stretched, so dE/d ln V is −2.22 eV and dE/dP is 13.6 meV per GPa.", "The least direct gap changes by +49 meV when squeezed and by −47 meV when stretched, so its dE/d ln V is −2.40 eV and its dE/dP is 14.8 meV per GPa.", "The integral of the spin density's size, which is 1.42 μB per atom, changes by −0.02% when squeezed and by +0.02% when stretched, so d ln m/d ln V is 0.01.", "A small strain leads to a lower energy, so the structure may be unstable, and these results are for it with its symmetry kept.", "The remaining notes are on the crystal's structure and ground state.", "The crystal lies 76 meV per atom above another structure of this formula, a measured one (COD 1539552) in space group Pnma."]}, "run_times": {"this_property": ["r²SCAN relaxation in a fixed cell, 5 runs (10 atoms, 7×7×7 k-mesh, spin-polarised): from 8 s to 21 s (both of those: 2 steps) on 16 vCPUs, summing to 79 s.", "r²SCAN single point with band energies, 2 runs (10 atoms, 7×7×7 k-mesh, bands at 43 k-points, spin-polarised): 8 to 22 s each on 16 vCPUs.", "r²SCAN single point with band energies (10 atoms, 7×7×7 k-mesh, bands at 36 k-points, spin-polarised): 26 s on 4 vCPUs (Intel Xeon).", "Together these used 31 vCPU-minutes."]}}